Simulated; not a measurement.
{"step": "Al(CH3)3* → Al(CH3)2* + CH3*", "face": "NiAl(100)", "about": "Part of a network of reactions for the thermal atomic layer deposition of NiAl on itself. The slab was cut from the crystal at rev-vdW-DF2's lattice (a = 2.881 Å), and is 8.6 Å thick, with its lowest 57% of atoms held and Al outermost. In rev-vdW-DF2 its surface energy is 26% above that of the lowest face that was tried, (110), at chemical potentials midway between those of the film's equilibria with its two neighbouring solids. In rev-vdW-DF2's tests of this slab with Cl, CO and an adatom, a finer k-mesh than the energies' moved an energy of adsorption by up to 0.02 eV (1.4%), a wider cell (where the site was the same) by 0.007 eV (0.4%), and more held layers by 0.03 eV (1.9%), where the percentages are of those energies' mean size.", "method": "Plane-wave PAW DFT in our DFT code. rev-vdW-DF2 made the structures and vibrations, from starts that learned potentials proposed, and r²SCAN+rVV10, optB88-vdW and RPBE are single points on those structures. optB88-vdW is close kin to rev-vdW-DF2, so their agreement shows little, and RPBE has no dispersion, so it binds large fragments too weakly. A star marks what is adsorbed. Each fragment is alone in its cell on a clean face, where a film that grows is crowded and rough. Energies are electronic, with no zero-point energy unless they say so. The slab is Al48Ni36, with its lowest 48 atoms held, in a cell of 1.00 nm² by 27.5 Å, with a dipole correction. Its k-mesh is 2×2 shifted for structures and 3×3 shifted for energies, which are extrapolated from a Gaussian smearing of 0.2 eV. Each energy had a search for lower electronic states. rev-vdW-DF2's also tested for a magnet, and the other methods have spin only where it found one. Wavenumbers are with the slab held still, so by the reduced mass the stretch of a bond to one of its atoms is too low, by up to about half where that atom is much the lighter. Reactants and products are each at their lowest found, and apart, from runs that aren't among those timed here. For a metal complex that any cycle doses, a whole silane, H2, O2, O3 and N2O, that is only among the forms in which it lands from the gas. Free molecules and solids were relaxed in rev-vdW-DF2 too, in cells and meshes of their own, and each method has one cutoff for them and the slab. Atoms count as bonded within 1.22 times the sum of their covalent radii plus 0.1 Å, and hollows of different stacking aren't told apart.", "search": "The learned potential PET-MAD began 18 scans and 40 guesses with the bonds half made, and refined the lowest, which it also tried at 24 other places. Another learned potential climbed from 32 copies of the lowest tops. DFT tried 3 of the lowest paths, and a lower one may exist. Moves between sites and conformers are taken to be faster than the step. One calculator jumped between all these structures, which is the likely cause of any warning on its trajectory's energy.", "known_errors": ["Against 15 barriers of small molecules on Ru, Rh, Ir and NiAl, derived from measurements (three are those of functionals that match molecular beams, one of them RPBE), the mean absolute error was 0.41 eV (46% of the mean size) in rev-vdW-DF2, 0.50 (55%) in r²SCAN+rVV10, 0.35 (39%) in optB88-vdW and 0.16 (18%) in RPBE. On average rev-vdW-DF2 put the 7 from the gas 0.56 eV (77%) too low, the 5 splittings on the surface 0.29 eV (31%) too low and the 3 recombinations 0.28 eV (22%) too high. In rev-vdW-DF2, 29 differences between them of over 0.2 eV (0.87 on average) were 58% off, and 86% had the right sign. So rev-vdW-DF2 missed our pass mark (0.2 eV and 25%, with differences under 50% off and 85% right in sign). RPBE met it. Trends between faces are barely tested. No measured case had a halogen, a precursor or a large ligand, or was on Mo or a silicide.", "In all 26 whole reactions that were checked against tabulated enthalpies (of metal halides, carbonyls and RuO₄), all four methods put the way from the gaseous precursor to the film too far uphill, by a mean 1.6 to 1.9 eV a molecule (47% to 57% of the mean size). Their spread doesn't show this error, and how it's shared among the steps is unknown.", "A random 162 steps were searched again on PET-MAD alone, about three times as hard and from another seed. In rev-vdW-DF2 its top was over 0.1 eV lower (about 14% of a typical barrier) in 24, and that much higher in 11. Only 10 of the lower ones were converged saddles that lead to the products, and those were at most 0.5 eV lower.", "As a test of the program alone, VASP made r²SCAN+rVV10 single points on the same structures for 1099 steps of smaller fragments without spin. Its barriers differed from our DFT code's by a mean 0.004 eV (0.6% of their mean size), and by at most 0.03."], "outcome": "The top is a saddle that was converged on DFT's forces, with a negative curvature along its mode. DFT relaxations from its two sides gave the structures before and after it. Those could stop at 0.05 eV/Å, so either may be a shelf and no true minimum. The Al–C distance is already 2.80 Å in the minimum before this saddle, which is past what counts as a bond. ", "top_above_the_reactants_eV": {"rev-vdW-DF2": 0.01, "r²SCAN+rVV10": 0.13, "optB88-vdW": -0.01, "RPBE": -0.05, "range": "0.18 eV, of values near zero (0.14 eV without RPBE)"}, "top_above_the_free_molecule_eV": {"rev-vdW-DF2": -1.48, "r²SCAN+rVV10": -1.61, "optB88-vdW": -1.48, "RPBE": -0.55, "range": "1.06 eV, 83% of their mean size (0.13 eV without RPBE)", "signs": "agree"}, "reaction_energy_eV": {"rev-vdW-DF2": -0.74, "r²SCAN+rVV10": -0.69, "optB88-vdW": -0.77, "RPBE": -0.96, "range": "0.27 eV, 34% of their mean size (0.08 eV without RPBE)", "signs": "agree"}, "rates": {"about": "By transition-state theory, at kT/h over the highest in free energy of the top and the two sides, with no tunnelling, diffusion or count of equivalent paths. Where two fragments meet, a constant is per site, and is to be multiplied by both coverages. The adsorbate's atoms vibrate harmonically on a rigid slab, with imaginary modes and those under 50 cm⁻¹ raised to that, which understates the entropy of what is loosely bound.", "°C": [200, 300, 400], "forward": {"rev-vdW-DF2_zero_point_change_to_the_top_eV": -0.01, "rev-vdW-DF2_prefactor_over_the_top_at_300_°C_per_s": "2.8e+12", "log10_rate_constant_per_s": {"rev-vdW-DF2": [12.4, 12.4, 12.4], "r²SCAN+rVV10": [11.2, 11.4, 11.6], "optB88-vdW": [12.7, 12.6, 12.6], "RPBE": [13.0, 12.9, 12.9], "range": [1.8, 1.5, 1.3], "range_without_RPBE": [1.5, 1.2, 1.0]}}, "backward": {"rev-vdW-DF2_zero_point_change_to_the_top_eV": 0.02, "rev-vdW-DF2_prefactor_over_the_top_at_300_°C_per_s": "1.3e+11", "log10_rate_constant_per_s": {"rev-vdW-DF2": [2.9, 4.3, 5.3], "r²SCAN+rVV10": [2.3, 3.8, 4.9], "optB88-vdW": [2.9, 4.3, 5.3], "RPBE": [1.2, 2.9, 4.1], "range": [1.7, 1.4, 1.2], "range_without_RPBE": [0.6, 0.5, 0.4]}}, "from_the_gas": {"about": "Of an ideal gas that is trapped at every collision, and then either leaves or takes this step, on 15 sites a nm².", "collisions_per_site_and_s_at_10_Pa": [9500.0, 8600.0, 8000.0], "log10_chance_per_collision": {"rev-vdW-DF2": [0.0, 0.0, 0.0], "r²SCAN+rVV10": [0.0, 0.0, 0.0], "optB88-vdW": [0.0, 0.0, 0.0], "RPBE": [-1.1, -1.9, -2.4], "range": [1.1, 1.9, 2.4], "range_without_RPBE": [0.0, 0.0, 0.0]}}}, "in_rev-vdW-DF2": {"apart": {"Al(CH3)3*": "Al to 4 Al and 1 Ni; C to 1 Al (×2)", "Al(CH3)2*": "Al to 4 Al; C to 1 Al", "CH3*": "C to 1 Al"}, "along_the_path": {"before": {"eV_against_the_top_on_the_structures_mesh": -0.13, "parting_Al1–C2_Å": 2.8, "bonded": "Al to 4 Al; C to 1 Al (×2)"}, "top": {"eV_against_the_top_on_the_structures_mesh": 0.0, "parting_Al1–C2_Å": 3.02, "bonded": "Al to 2 Al; C to 1 Al (×2)"}, "after": {"eV_against_the_top_on_the_structures_mesh": -0.67, "parting_Al1–C2_Å": 4.68, "bonded": "Al to 4 Al; C to 1 Al (×2)"}}, "at_the_top": {"bonds_to_the_slab_Å": {"Al1–Al(s)": [2.53, 2.79], "C2–Al(s)": [2.03], "C10–Al(s)": [2.17]}, "own_bonds_Å": {"Al1–C6": 1.97, "Al1–C10": 2.18}, "bader_charge_e": -1.41, "bader_charges_e": {"Al1": 0.95, "C2": -0.73, "C6": -0.7, "C10": -0.95}, "work_function_eV": {"clean": 4.22, "with_it": 4.0}, "largest_move_of_a_slab_atom_Å": 0.2, "wavenumbers_cm-1": "37i 85 109 113 128 142 152 204 220 226 234 309 378 445 511 594 614 624 635 639 686 1161 1176 1196 1366 1371 1387 1389 1404 1409 2859 2892 2911 2930 2961 2990 2999 3003 3031", "structure_Å": "Al1 0.00 0.00 2.19; C2 1.39 -2.69 2.17; H3 0.41 -2.80 2.67; H4 2.02 -2.01 2.76; H5 1.86 -3.68 2.20; C6 0.28 -0.30 4.12; H7 -0.07 -1.29 4.44; H8 1.34 -0.20 4.41; H9 -0.29 0.46 4.69; C10 0.36 2.15 2.22; H11 1.23 2.02 2.88; H12 -0.56 2.20 2.83; H13 0.45 3.19 1.85; Al(s) 0.43 1.78 0.09; Al(s) -1.26 -0.63 0.09; Al(s) 1.26 -2.23 0.20"}}, "notes": ["In RPBE the top lies below the reactants or the products, so the barrier is only the rise to the higher of those."], "doubts": ["Some of these results are doubtful; see the notes after them."], "notes_on_the_results": {"doubts": ["On PET-MAD the molecule broke as it landed in 72 of 112 tries, so it probably also has a faster way to split than this one."]}, "run_times": ["a search for a fragment's poses with the learned potential PET-MAD (97 atoms): 1,391 s on 16 vCPUs (Intel Xeon).", "a search for a step's saddles with the learned potential PET-MAD (97 atoms): 819 s on 16 vCPUs (Intel Xeon).", "rev-vdW-DF2 search for a saddle and its ends in our DFT code, with the learned potential PET-MAD choosing the steps, 4 runs (97 atoms): 265 to 2,032 s each on 16 vCPUs (AMD EPYC, Intel Xeon).", "rev-vdW-DF2 relaxation of a slab in our DFT code (84 atoms): 53 s on 16 vCPUs (Intel Xeon).", "rev-vdW-DF2 single point on a slab in our DFT code, with a search for lower electronic states, 3 runs (84 to 97 atoms): 37 to 256 s each on 16 vCPUs (AMD EPYC, Intel Xeon).", "r²SCAN+rVV10 single point on a slab in our DFT code, with a search for lower electronic states, 2 runs (84 to 97 atoms): 130 to 235 s each on 16 vCPUs (AMD EPYC, Intel Xeon).", "optB88-vdW single point on a slab in our DFT code, with a search for lower electronic states, 2 runs (84 to 97 atoms): 68 to 73 s each on 16 vCPUs (Intel Xeon).", "RPBE single point on a slab in our DFT code, with a search for lower electronic states, 2 runs (84 to 97 atoms): 31 to 44 s each on 16 vCPUs (AMD EPYC, Intel Xeon).", "searches for saddles and their ends with a learned potential, and not DFT (97 atoms): 22 s on one shared H100.", "rev-vdW-DF2 force constants of an adsorbate by finite differences in our DFT code, 3 runs (97 atoms): 416 to 1,271 s each on 16 vCPUs (Intel Xeon)."]}